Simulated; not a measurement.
{"formula": "Mg3ZnIn2", "space_group": "P4/mmm", "property": "Bader charges", "method": {"name": "r²SCAN, with Bader's analysis of the density", "program": "our DFT code", "known_error": "In our tests on over 100 crystals, our DFT code's and VASP's mean charges of an element differed by 0.01 e in the median, and by about 0.3 e at most, in perchlorates, where our DFT code's match a calculation with all the electrons."}, "notes": ["Sites are numbered by element in the order of the structure's list, and are given only where an element's atoms differ by 0.05 e or more.", "A Bader charge is not an oxidation state: in a salt it's usually smaller, and in an alloy it also counts how the atoms share the space.", "Our own script averages the atoms' charges, and gives any maximum of the density on a bond between two like atoms of a non-metal or metalloid to those atoms.", "Electrons between the atoms, as in an electride, count as an atom's unless the density has a maximum there."], "structure": {"cell": {"a": 3.157, "c": 12.618}, "sites": [["Mg", "1a", 0, 0, 0], ["Mg", "2g", 0, 0, 0.3596], ["Zn", "1d", 0.5, 0.5, 0.5], ["In", "2h", 0.5, 0.5, 0.1778]], "relaxed_in": "r²SCAN", "starting_structure": "a calculated one from the Alexandria database"}, "values": {"mean_charges_e": {"Mg": 1.45, "Zn": -1.8, "In": -1.28}, "charges_of_unlike_sites_e": {"Mg1": 1.4, "Mg2": 1.48}, "mean_basin_volumes_Å3": {"Mg": 7.7, "Zn": 31.6, "In": 35.5}}, "ground_state": {"method": "r²SCAN", "program": "our DFT code", "energy_above_hull_meV_per_atom": 37, "magnetic_order": "none"}, "run_times": {"this_property": ["Our DFT code, r²SCAN single point with Bader charges (6 atoms, 676 k-points): 11 s on 4 vCPUs (AMD EPYC)."]}}